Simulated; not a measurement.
{"formula": "Fe3Ru", "space_group": "Pmmn", "property": "Bader charges", "method": {"name": "r²SCAN, with Bader's analysis of the density", "program": "our DFT code", "known_error": "In our tests on over 100 crystals, our DFT code's and VASP's mean charges of an element differed by 0.01 e in the median, and by about 0.3 e at most, in perchlorates, where our DFT code's match a calculation with all the electrons."}, "notes": ["A Bader charge is not an oxidation state: in a salt it's usually smaller, and in an alloy it also counts how the atoms share the space.", "Our own script averages the atoms' charges, and gives any maximum of the density on a bond between two like atoms of a non-metal or metalloid to those atoms.", "Electrons between the atoms, as in an electride, count as an atom's unless the density has a maximum there.", "The remaining notes are on the crystal's structure and ground state.", "r²SCAN puts the magnetic metals Cr, Fe and Co too low in energy beside many of their compounds, so one that has been made can seem unstable, most of all where that element is among its competing phases.", "r²SCAN can give a metal moments that are too large, or that the real one lacks, and can choose the wrong order."], "structure": {"origin_choice": 2, "cell": {"a": 4.276, "b": 5.005, "c": 4.665}, "sites": [["Fe", "2a", 0.25, 0.25, 0.163], ["Fe", "4e", 0.25, 0.0082, 0.6418], ["Ru", "2b", 0.25, 0.75, 0.1227]], "relaxed_in": "r²SCAN", "starting_structure": "a calculated one from the Alexandria database"}, "values": {"mean_charges_e": {"Fe": 0.22, "Ru": -0.67}, "mean_basin_volumes_Å3": {"Fe": 11.2, "Ru": 16.4}}, "ground_state": {"method": "r²SCAN", "program": "our DFT code", "energy_above_hull_meV_per_atom": 150, "magnetic_order": "antiferromagnetic"}, "run_times": {"this_property": ["Our DFT code, r²SCAN single point with Bader charges (16 atoms, 448 k-points, spin-polarised): 99 s on 16 vCPUs (Intel Xeon)."]}}